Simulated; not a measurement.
{"formula": "ThRu2", "space_group": "Fd-3m", "property": "surface energy and work function", "of": {"face": "(1 1 1)", "terminations": ["half a plane of Th, with Ru at 0.56 Å beneath it as cut", "half a plane of Th, with 3 Ru at 1.66 Å beneath it as cut"]}, "method": {"name": "r²SCAN on a slab", "program": "dft", "known_error": "In our r²SCAN tests on four faces of Fe and Ni, work functions were 0.25 to 1.0 eV too low, and Fe's mean surface energy matched measurement; other magnets' are untested."}, "notes": ["The slab was started in the crystal's magnetic order, and no other was tried at the face.", "The surface stress is rough: in our test on one face of a metal, it went from 0.8 to 1.9 N/m with the mesh and the thickness.", "The moments are sizes, for each element's outermost atoms, however deep those lie. Each is within a sphere whose radius is about 0.4 of its atom's shortest bond, so a change in that bond at the face changes the value by that alone.", "The cut leaves half of one plane on each side, and a face that ends in a whole plane can have very different values.", "The cut breaks 35.9 Th–Ru (3.16 to 3.19 Å), 12.0 Ru–Ru (2.71 Å) and 8.0 Th–Th (3.30 to 3.32 Å) bonds per nm², for the two new faces together.", "The slab's two sides differ, so its energy and stress are their means, and any pair of numbers is in the order of the terminations.", "The slab is bare and stoichiometric. A learned potential (PET-OMat) chose its cut and starting positions, from which r²SCAN relaxed it, with its middle held. A reconstruction may have been missed, and no other thickness was tried.", "The values leave out spin–orbit coupling.", "The remaining notes are on the crystal's structure and ground state.", "The magnetic orders were compared without spin–orbit coupling, which is strong on Ru, and can change which is lowest."], "caution": "Some of these results are doubtful; see the notes after them.", "values": {"mean_surface_energy_J_per_m2": 1.83, "work_function_eV": [3.44, 2.92], "mean_tensile_surface_stress_averaged_over_directions_N_per_m": 2.7, "outer_atoms_move_out_from_slab_middle_A": [{"Th": -0.28}, {"Th": -0.21}], "moment_within_spheres_of_topmost_atoms_μB": [{"Ru": 0.1}, {"Ru": 0.02}], "their_moment_within_spheres_in_the_crystal_μB": [{"Ru": 0.16}, {"Ru": 0.34}]}, "structure": {"origin_choice": 2, "cell": {"a": 7.638}, "sites": [["Th", "8a", 0.125, 0.125, 0.125], ["Ru", "16d", 0.5, 0.5, 0.5]], "relaxed_in": "r²SCAN", "starting_structure": "a measured one from the Crystallography Open Database", "slab": {"atoms": 48, "thickness_A": 17.8, "surface_cell": {"a": 5.38, "b": 9.32, "gamma": 90.0}}}, "ground_state": {"method": "r²SCAN", "program": "dft", "energy_above_hull_meV_per_atom": 59, "magnetic_order": "ferrimagnetic", "kind_of_order_is_decided_in_this_method": false}, "notes_on_the_results": {"notes": ["Another cut of this face gives 1.92 J/m², as the mean of its two sides.", "Another cut of this face, which the learned potential puts about as low or lower, wasn't calculated to the end or failed a check.", "The remaining notes are on the crystal's structure and ground state.", "The magnetic order is undecided, since the lowest states are too close to rank with confidence. DFT often gives a metal weak moments that the real one lacks, so this one's may not be real.", "In its magnetic order, a distortion strains the crystal by up to 0.8%, which is averaged out in the structure that is given."]}, "run_times": {"this_property": ["The learned potential PET-OMat, first guess at the structure, which DFT may not use (12 atoms): 7 s on 4 vCPUs (Intel Xeon).", "The learned potential PET-OMat, screening and relaxations of candidate slabs, 3 runs (at most 96 atoms): from 77 s (1 face) to 6.8 min (7 faces) on 16 vCPUs (AMD EPYC), summing to 9.8 min.", "r²SCAN relaxation in a fixed cell, 6 runs (spin-polarised, cell with vacuum): from 4.1 min (24 atoms, 49 k-points, 5 steps) to 85 min (48 atoms, 28 k-points, 22 steps) on 16 vCPUs, summing to 2.4 h.", "r²SCAN relaxation in a fixed cell, 4 runs (spin-polarised, cell with vacuum): from 22 s (36 atoms, 28 k-points, 8 steps) to 1.7 min (72 atoms, 16 k-points, 23 steps) on one H100 GPU, summing to 3.9 min.", "r²SCAN single point, 7 runs: from 2.1 min (12 atoms, 968 k-points, spin-polarised) to 11 min (48 atoms, 66 k-points, spin-polarised, cell with vacuum) on 16 vCPUs, summing to 40 min.", "r²SCAN single point, 4 runs (spin-polarised): from 10 s (12 atoms, 935 k-points) to 23 s (48 atoms, 66 k-points, cell with vacuum) on one H100 GPU, summing to 69 s.", "r²SCAN single point, 2 runs: 5.0 min (24 atoms, 510 k-points) and 11 min (12 atoms, 900 k-points, spin-polarised) on 4 vCPUs.", "Together these used 52 vCPU-hours and 5.1 min of an H100.", "These runs were for 7 cuts of its faces together."]}}